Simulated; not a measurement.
{"material": "Fm-3m ScSe(100) on I4/m Hf₅Te₄(110)", "family": "joints between two conductors", "design": {"substrate": "Hf5Te4", "film": "ScSe", "fit": 1}, "method": "One abrupt interface between two stoichiometric slabs in vacuum, at 0 K, with the film strained to the substrate. Indices are on the axes of each space group's standard setting. Each crystal was relaxed beforehand in r²SCAN+rVV10 in VASP. The learned potential PET-MAD ranked its faces and endings, and with D3 chose the arrangement, and but for magnetic metals and some other magnets set the film's thinning and inner displacements and each slab's far face, which DFT holds as they are. r²SCAN+rVV10 in our DFT code (PAW, 480 eV, dipole correction) relaxed up to 6 Å on each side of the interface, and the same atoms of each slab alone, for up to three pairs of endings. The values are those of the pair with the highest work of separation less the cost of its two cuts, which is the potential's less what the bare slabs gain in DFT.", "check_against_measurements": {"summary": "The works were compared with published values for 30 pairs. The 6 pairs of solid elements, whose values rest on estimated surface energies, were 0.27 J/m² off (root mean square), but the 24 of a metal on a carbide, nitride or boride, mostly measured as liquid drops and then raised by 28% (the median by which the solid metals' calculated surface energies exceed their liquids' measured surface tensions), were 1.3 J/m² too high on average, and their differences hardly beat predicting none (1.15 against 1.26 J/m²). The work functions of 41 faces, nearly all of elements, were 0.31 eV off, and 0.11 eV too low on average. Works between other compounds, and the distance, are unchecked. About a fifth of the library was added after this comparison: most of its magnets, ordered alloys and semimetals, every crystal of over 24 atoms, and those with Pr, Nd or a noble gas.", "properties": {"work of separation": {"bar": "missed, with an error in a change of 1.18 J/m², against a bar of 0.45 and 1.44 for predicting no change", "least_change_taken_as_resolved": "1.45 J/m²"}, "contact potential": {"bar": "missed, with an error in a change of 0.41 eV, against a bar of 0.30 and 0.82 for predicting no change", "least_change_taken_as_resolved": "0.45 eV"}}}, "warnings": ["Nothing tests how far the two crystals would react in time, or whether this interface could be grown. Other faces, endings or oxygen contents can give very different values."], "substrate": {"formula": "Hf5Te4", "space_group": "I4/m", "lattice_lengths_A": [10.664, 10.664, 3.773], "face": "(110)", "cells_in_the_ending": 1, "outer_planes_before_relaxing": "HfTe, Te at 0.8 Å, Hf at 2.1 Å, Hf at 2.5 Å", "on_the_relaxed_bare_face": "each element's outermost atom lies at a depth of 0.0 Å for Te and 0.4 Å for Hf", "bare_work_function_eV": 3.51}, "film": {"formula": "ScSe", "space_group": "Fm-3m", "lattice_lengths_A": [5.454, 5.454, 5.454], "face": "(100)", "cells_in_the_ending": 1, "outer_planes_before_relaxing": "ScSe, ScSe at 2.7 Å", "on_the_relaxed_bare_face": "each element's outermost atom lies at a depth of 0.0 Å for Se and 0.6 Å for Sc", "note": "The lattice lengths are the unstrained crystal's, and the bare levels the strained film's.", "bare_work_function_eV": 3.41}, "fit": "4 cells of ScSe(100) on 2 of Hf₅Te₄(110), with [011] along [001], in 56.9 Å² and 76 atoms; the film is strained by −2.1% and −2.2% in the plane and +0.8% along its normal", "values": {"work_of_separation_J_per_m2": 0.84, "shortest_distance_across_A": 2.76, "contact_potential_eV": -0.09}, "standard_errors": {}, "definitions": {"work_of_separation_J_per_m2": "The energy to part the interface into two relaxed slabs, with the film still strained.", "shortest_distance_across_A": "The shortest distance between an atom of the substrate and one of the film.", "contact_potential_eV": "The film's work function less the substrate's, on the bare faces that join."}, "search": ["the learned potential PET-MAD, with D3's dispersion, relaxed 32 placings, and has a work of separation of 0.99 J/m² for this one", "Hf₅Te₄ ends, before relaxing and in one cell of its face, in HfTe, Te at 0.8 Å, Hf at 2.1 Å, Hf at 2.5 Å", "ScSe ends, before relaxing and in one cell of its face, in ScSe, ScSe at 2.7 Å"], "other_endings": [], "bonding": "shortest distance across 2.76 Å (Se–Hf, the film's atom first); contacts within 1.17 times their covalent radii and 0.7 Å of both atoms' shortest: Se–Hf 3.5 per nm² at 2.76 Å, Sc–Te 7.0 per nm² at 2.92–3.30 Å, Sc–Hf 3.5 per nm² at 3.38 Å", "structure": {"cell_A": [[3.773, 0.0, 0.0], [0.0, 15.081, 0.0], [0.0, 0.0, 40.32]], "symbols": "Te Hf Te Hf Hf Hf Te Hf Te Te Hf Te Hf Hf Hf Te Hf Te Te Hf Te Hf Hf Hf Te Hf Te Te Hf Te Hf Hf Hf Te Hf Te Sc Se Sc Se Sc Se Sc Se Sc Se Sc Se Sc Se Sc Se Sc Se Sc Se Sc Se Sc Se Sc Se Sc Se Sc Se Sc Se Sc Se Sc Se Sc Se Sc Se", "substrate_atoms": 36, "positions_from_the_learned_potential_A": [[1.89, 5.84, 7.01], [1.88, 0.43, 7.43], [3.77, 2.56, 7.73], [3.77, 5.09, 9.11], [3.77, 15.07, 9.62], [1.89, 2.43, 9.98], [1.89, 5.0, 11.33], [0.0, 7.1, 12.0], [3.77, 1.76, 12.11], [0.0, 5.78, 14.57], [0.0, 0.44, 14.68], [1.92, 2.55, 15.28], [1.84, 5.13, 16.72], [1.97, 0.01, 17.09], [0.07, 2.52, 17.47], [3.65, 5.02, 18.99], [1.73, 7.14, 19.5], [2.04, 1.78, 19.49], [3.77, 13.38, 7.01], [3.77, 7.97, 7.43], [1.89, 10.1, 7.73], [1.89, 12.63, 9.11], [1.88, 7.53, 9.62], [0.0, 9.97, 9.98], [0.0, 12.54, 11.33], [1.89, 14.64, 12.0], [1.89, 9.3, 12.11], [1.89, 13.32, 14.57], [1.89, 7.98, 14.68], [3.74, 10.1, 15.28], [0.05, 12.67, 16.72], [3.69, 7.55, 17.09], [1.82, 10.06, 17.47], [2.02, 12.56, 18.99], [0.16, 14.68, 19.5], [3.62, 9.32, 19.49], [2.81, 5.36, 32.9], [0.93, 3.48, 33.31], [0.93, 3.47, 30.51], [2.81, 5.36, 30.32], [2.82, 5.37, 27.67], [0.93, 3.49, 27.67], [0.92, 3.47, 24.93], [2.83, 5.36, 24.91], [2.91, 5.38, 22.13], [0.92, 3.47, 22.22], [2.81, 1.59, 32.9], [0.93, 14.79, 33.31], [0.93, 14.79, 30.51], [2.81, 1.59, 30.32], [2.82, 1.6, 27.67], [0.93, 14.8, 27.67], [0.9, 14.79, 24.88], [2.8, 1.59, 24.99], [2.75, 1.56, 22.34], [0.82, 14.77, 22.18], [2.81, 12.9, 32.9], [0.93, 11.02, 33.31], [0.93, 11.02, 30.51], [2.81, 12.9, 30.32], [2.82, 12.91, 27.67], [0.93, 11.03, 27.67], [0.93, 11.01, 24.93], [2.8, 12.9, 24.91], [2.72, 12.92, 22.12], [0.93, 11.01, 22.22], [2.81, 9.13, 32.9], [0.93, 7.25, 33.31], [0.93, 7.25, 30.51], [2.81, 9.13, 30.32], [2.82, 9.14, 27.67], [0.93, 7.26, 27.67], [0.96, 7.25, 24.88], [2.83, 9.13, 24.99], [2.88, 9.1, 22.34], [1.04, 7.23, 22.17]], "relaxed_positions_A": [[1.89, 5.84, 7.01], [1.88, 0.43, 7.43], [3.77, 2.56, 7.73], [3.77, 5.09, 9.11], [3.77, 15.07, 9.62], [1.89, 2.43, 9.98], [1.89, 5.0, 11.33], [0.0, 7.1, 12.0], [3.77, 1.76, 12.11], [0.0, 5.78, 14.57], [0.0, 0.44, 14.68], [1.92, 2.55, 15.3], [1.85, 5.12, 16.72], [1.95, -0.0, 17.1], [0.07, 2.53, 17.46], [3.66, 5.03, 18.96], [1.74, 7.13, 19.52], [2.03, 1.79, 19.5], [3.77, 13.38, 7.01], [3.77, 7.97, 7.43], [1.89, 10.1, 7.73], [1.89, 12.63, 9.11], [1.88, 7.53, 9.62], [0.0, 9.97, 9.98], [0.0, 12.54, 11.33], [1.89, 14.64, 12.0], [1.89, 9.3, 12.11], [1.89, 13.32, 14.57], [1.89, 7.98, 14.68], [3.73, 10.09, 15.3], [0.03, 12.66, 16.72], [3.71, 7.54, 17.1], [1.81, 10.07, 17.46], [1.99, 12.57, 18.96], [0.14, 14.67, 19.52], [3.63, 9.33, 19.5], [2.82, 5.36, 32.95], [0.93, 3.48, 33.36], [0.93, 3.47, 30.56], [2.82, 5.36, 30.37], [2.82, 5.37, 27.72], [0.93, 3.49, 27.72], [0.93, 3.46, 24.98], [2.83, 5.35, 24.95], [2.92, 5.37, 22.16], [0.92, 3.45, 22.29], [2.82, 1.59, 32.95], [0.93, 14.79, 33.36], [0.93, 14.79, 30.56], [2.82, 1.59, 30.37], [2.82, 1.6, 27.72], [0.93, 14.8, 27.72], [0.91, 14.79, 24.89], [2.81, 1.58, 25.01], [2.73, 1.53, 22.33], [0.82, 14.75, 22.2], [2.82, 12.9, 32.95], [0.93, 11.02, 33.36], [0.93, 11.02, 30.56], [2.82, 12.9, 30.37], [2.82, 12.91, 27.72], [0.93, 11.03, 27.72], [0.93, 11.0, 24.98], [2.81, 12.9, 24.95], [2.72, 12.91, 22.15], [0.95, 11.0, 22.29], [2.82, 9.13, 32.95], [0.93, 7.25, 33.36], [0.93, 7.24, 30.56], [2.82, 9.13, 30.37], [2.82, 9.14, 27.72], [0.93, 7.26, 27.72], [0.95, 7.25, 24.89], [2.83, 9.12, 25.01], [2.91, 9.07, 22.33], [1.05, 7.21, 22.19]], "largest_force_eV_per_A": 0.01}, "run_times": ["structure search with the learned potential PET-MAD and D3 (76 atoms): 82 s on 16 vCPUs (AMD EPYC).", "r²SCAN+rVV10 relaxation of a slab in our DFT code, 3 runs (36 to 76 atoms): 55 to 235 s each on 16 vCPUs (AMD EPYC).", "r²SCAN+rVV10 single point of a slab in our DFT code, 3 runs (36 to 76 atoms): 36 to 158 s each on 16 vCPUs (AMD EPYC)."]}